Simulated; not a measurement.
{"formula": "Ca2Ru3O8", "space_group": "C2/m", "property": "electronic permittivity and Born charges", "method": {"name": "HSE06 perturbation theory, with the ions held, on the structure from r²SCAN, in its magnetic order and averaged over that order's domains", "program": "dft", "known_error": "In our tests of HSE06 on 15 magnetic insulators, beside four in which it gave no value or didn't finish, the electronic permittivity was typically 6% from the measured one, and no crystal's mean error was much over 10%, except in two compounds of Eu, whose values were 20 and 51% too high, but no tested crystal had a moment on a 4d or 5d metal."}, "notes": ["The indices and the reflectance, at normal incidence, hold well below the gap and above the vibrations, and the polarisability is by Clausius and Mossotti's relation. A single permittivity is a mean over directions, and the single index and the reflectance follow from the mean electronic permittivity. The principal indices are listed lowest first, and the birefringence is their spread.", "Tensors have x along a and y in the plane of a and b, and a Born tensor is that of the atom at its site's listed position, with a row for each direction of the field. An element's sites are numbered in the structure's order.", "The structure's stability wasn't tested in HSE06.", "The remaining notes are on the crystal's structure and ground state.", "r²SCAN can choose the wrong magnetic order, or give one to a crystal that really has none."], "caution": "Some of these results are doubtful; see the notes after them.", "structure": {"cell": {"a": 11.111, "b": 6.291, "c": 5.068, "beta": 110.21}, "sites": [["Ca", "4i", 0.2776, 0, 0.8402], ["Ru", "2a", 0, 0, 0], ["Ru", "4h", 0, 0.258, 0.5], ["O", "4i", 0.0982, 0, 0.4168], ["O", "4i", 0.4014, 0, 0.5588], ["O", "8j", 0.1086, 0.2183, 0.9]], "relaxed_in": "r²SCAN", "starting_structure": "a calculated one from the Open Quantum Materials Database"}, "values": {"electronic_permittivity": 5.38, "refractive_index": 2.32, "principal_refractive_indices": [1.891, 2.443, 2.571], "birefringence": 0.68, "reflectance_below_the_gap": 0.158, "electronic_polarisability_Å3_per_formula_unit": 23.6, "electronic_permittivity_tensor": [[3.8, 0, -0.7], [0, 6.61, 0], [-0.7, 0, 5.74]], "born_charges_e": [{"site": "Ca", "mean": 2.65, "tensor": [[3.32, 0, 0.34], [0, 2.17, 0], [0.52, 0, 2.45]]}, {"site": "Ru1", "mean": 4.16, "tensor": [[3.44, 0, -1.5], [0, 4.33, 0], [-2.96, 0, 4.72]]}, {"site": "Ru2", "mean": 4.25, "tensor": [[1.67, 0, -0.56], [0, 5.93, 0], [0.16, 0, 5.15]]}, {"site": "O1", "mean": -2.22, "tensor": [[-1.23, 0, 0.3], [0, -2.32, 0], [-0.2, 0, -3.1]]}, {"site": "O2", "mean": -2.12, "tensor": [[-1.75, 0, 0.48], [0, -3.43, 0], [0.3, 0, -1.17]]}, {"site": "O3", "mean": -2.32, "tensor": [[-1.86, -0.69, 0.09], [-0.83, -2.26, 0.83], [0.35, 0.61, -2.85]]}]}, "ground_state": {"method": "r²SCAN", "program": "dft", "energy_above_hull_meV_per_atom": 35, "magnetic_order": "antiferromagnetic"}, "notes_on_the_results": {"notes": ["Where the gap without exact exchange is narrow or closed, as it is here, HSE06's electronic permittivity can be far off.", "The remaining notes are on the crystal's structure and ground state.", "The crystal's relaxation began in space group P1 with 13 atoms in the primitive cell, and ended within 0.03 Å of the higher symmetry of space group C2/m.", "Without a U, the gap in r²SCAN of a compound with moments on an open d shell can be several times too narrow.", "The ground state leaves out spin–orbit coupling, which is strong on Ru, and can change or remove the moments, and with them the order and any gap."]}, "run_times": {"this_property": ["HSE06 single point (26 atoms, 24 k-points, spin-polarised): 56 s on 16 vCPUs (AMD EPYC).", "HSE06 DFPT permittivity and Born charges with their ground state (26 atoms, 24 k-points, spin-polarised): 63 min on 32 vCPUs (AMD EPYC).", "Together these used 34 vCPU-hours."]}}